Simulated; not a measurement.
{"formula": "SeS", "space_group": "P2_12_12_1", "property": "band gap under pressure", "method": {"name": "r²SCAN+rVV10, from cells of slightly less and more volume with the shape and atoms relaxed, at 0 K", "program": "dft", "known_error": "In our tests of r²SCAN on nine mostly stiff crystals without moments, the gap's dE/d ln V was on average 1.0 eV from the measured one and its dE/dP 7 meV per GPa, though a soft crystal's error per GPa can be many times that."}, "notes": ["Its molecules, chains or layers are only weakly bound to one another, so the modulus, and any slope per GPa, is rough.", "The remaining notes are on the crystal's structure and ground state.", "The gap in r²SCAN+rVV10 is typically 20 to 30% too narrow, by our tests."], "caution": "Some of these results are doubtful; see the notes after them.", "values": {"gap_slope_with_pressure_meV_per_GPa": -105, "gap_slope_with_log_volume_eV": 1.31, "least_direct_gap_slope_with_log_volume_eV": 0.63, "hydrostatic_bulk_modulus_GPa": 12.4}, "structure": {"cell": {"a": 7.356, "b": 6.777, "c": 8.402}, "sites": [["Se", "4a", -0.0025, 0.1759, 0.0736], ["Se", "4a", 0.3114, 0.7745, 0.1034], ["S", "4a", 0.2485, 0.5708, 0.3108], ["S", "4a", 0.2463, 0.0648, 0.2009]], "relaxed_in": "r²SCAN+rVV10", "starting_structure": "a calculated one from the Alexandria database"}, "ground_state": {"method": "r²SCAN+rVV10", "program": "dft", "energy_above_hull_meV_per_atom": 56, "band_gap_eV": 1.41, "magnetic_order": "none"}, "notes_on_the_results": {"notes": ["With 2% less and more volume (steps of 0.02 in ln V), and the shape and atoms relaxed, the pressure changes by +0.27 and −0.23 GPa, which is a bulk modulus of 12.4 GPa. Each 1% of volume changes a by 0.27%, b by 0.25% and c by 0.49%.", "The r²SCAN+rVV10 gap changes by −25 meV when squeezed and by +27 meV when stretched, so dE/d ln V is 1.31 eV and dE/dP is −105.1 meV per GPa.", "The least direct gap changes by −11 meV when squeezed and by +14 meV when stretched, so its dE/d ln V is 0.63 eV and its dE/dP is −50.9 meV per GPa.", "A slope of under 1 eV in the volume is within the method's error, so even its sign is unsure.", "The remaining notes are on the crystal's structure and ground state.", "The crystal's relaxation moved far from the starting structure.", "Another structure of this formula, one built by analogy with a form of TeSe, in space group P1, lies 14 meV per atom below the crystal."]}, "run_times": {"this_property": ["r²SCAN+rVV10 relaxation in a fixed cell, 8 runs (16 atoms, 96 k-points): from 14 s (1 step) to 41 s (7 steps) on 16 vCPUs (AMD EPYC), summing to 3.5 min.", "r²SCAN+rVV10 single point with band energies, 3 runs (16 atoms, 24 k-points, bands at 31 k-points): 10 to 16 s each on 16 vCPUs (AMD EPYC), summing to 37 s.", "Together these used 66 vCPU-minutes."]}}